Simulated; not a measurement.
{"formula": "CsBrO4", "space_group": "I4_1/amd", "property": "orbital make-up of the electronic states", "method": {"name": "r²SCAN, with Löwdin's projections of the states", "program": "our DFT code", "known_error": "In our tests on 61 crystals, our DFT code and VASP agreed within 0.05 eV on a centre and 1 point on a share nine times in ten, but another choice of orbitals often changes a share by 10 to 60% of itself, and typically moves a centre by 0.1 eV, or by 0.3 for an early metal's d and 0.7 for a metal's p."}, "notes": ["Our DFT code projects the states on free atoms' orbitals, made orthogonal by Löwdin's method, and our own script averages over energy, so counts and shares are approximate.", "A shell's centre is the mean energy of the middle 80% of its filled states, over all its element's atoms, and its marks are the means around their 10% and 90% points. Its count includes its share of the bonds, so a formally empty shell has one too.", "What a shell has below the lowest energy that is counted, as in the 2s bands of N, O and F, is left out, so its count can be short.", "Energies are from the valence-band top, and states are counted down to −12 eV, or −17 for Cs 5p. A shell may have gaps between its marks, so its centre is a mean and needn't be a level. Weight in a distant band can pull a mark far out, and the centre too.", "The shares of the highest filled and the lowest empty state are means over any states that are degenerate with them. Those within 0.3 eV can differ, since a flatter band nearby can outweigh that state.", "The empty d shell of Cs isn't projected on, so the other atoms' shares take in part of that weight.", "These states are calculated without spin–orbit coupling, which would split Br 4p and Cs 5p.", "The remaining notes are on the crystal's structure and ground state.", "The gap in r²SCAN is typically 20 to 30% too narrow, by our tests."], "caution": "Some of these results are doubtful; see the notes after them.", "structure": {"origin_choice": 2, "cell": {"a": 5.74, "c": 14.746}, "sites": [["Cs", "4a", 0, 0.75, 0.125], ["Br", "4b", 0, 0.25, 0.375], ["O", "16h", 0, 0.0172, 0.3126]], "relaxed_in": "r²SCAN", "starting_structure": "a measured one from the Crystallography Open Database"}, "values": {"filled_shells": {"Cs 5p": {"electrons_per_atom": 6.0, "centre_eV": -4.97, "lower_mark_eV": -5.6, "upper_mark_eV": -4.4}, "Br 4p": {"electrons_per_atom": 1.7, "centre_eV": -5.96, "lower_mark_eV": -6.4, "upper_mark_eV": -4.4}, "O 2p": {"electrons_per_atom": 4.8, "centre_eV": -1.81, "lower_mark_eV": -6.1, "upper_mark_eV": -0.2}}, "shares_within_0.3_eV_of_the_valence_band_top_percent": {"O 2p": 99, "the rest": 1}, "shares_within_0.3_eV_of_the_conduction_band_bottom_percent": {"O 2p": 51, "the rest": 49}, "shares_of_the_highest_filled_state_percent": {"O 2p": 99, "the rest": 1}, "shares_of_the_lowest_empty_state_percent": {"O 2p": 49, "the rest": 51}}, "ground_state": {"method": "r²SCAN", "program": "our DFT code", "energy_above_hull_meV_per_atom": 256, "magnetic_order": "none"}, "notes_on_the_results": {"notes": ["The highest energy at which Cs 5p holds most of the states is −4.61 eV, and the next band begins 2.50 eV above that.", "The rest of the states lies in shells that aren't named, such as most elements' outer s, or in no orbital, as between the atoms. At the conduction-band bottom it is so large that the named shells are a poor description. Most metals' empty p shells aren't projected on, so their neighbours' counts and shares take in part of that weight."]}, "run_times": {"this_property": ["Our DFT code, r²SCAN single point with density of states (12 atoms, 5×5×5 k-mesh, 11×11×11 k-mesh for the density of states): 11 s on 16 vCPUs (AMD EPYC)."]}}